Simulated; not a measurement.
{"formula": "Y4IrGe8", "space_group": "Pmm2", "property": "Bader charges", "method": {"name": "r²SCAN, with Bader's analysis of the density", "program": "our DFT code", "known_error": "In our tests on over 100 crystals, our DFT code's and VASP's mean charges of an element differed by 0.01 e in the median, and by about 0.3 e at most, in perchlorates, where our DFT code's match a calculation with all the electrons."}, "notes": ["Sites are numbered by element in the order of the structure's list, and are given only where an element's atoms differ by 0.05 e or more.", "A Bader charge is not an oxidation state: in a salt it's usually smaller, and in an alloy it also counts how the atoms share the space.", "Our own script averages the atoms' charges, and gives any maximum of the density on a bond between two like atoms of a non-metal or metalloid to those atoms.", "Electrons between the atoms, as in an electride, count as an atom's unless the density has a maximum there.", "The values leave out spin–orbit coupling."], "values": {"mean_charges_e": {"Y": 1.67, "Ir": -1.45, "Ge": -0.66}, "charges_of_unlike_sites_e": {"Y1": 1.64, "Y2": 1.63, "Y3": 1.64, "Y4": 1.77, "Ge1": -0.66, "Ge2": -0.78, "Ge3": -0.94, "Ge4": -0.19, "Ge5": -0.9, "Ge6": -0.13, "Ge7": -0.96, "Ge8": -0.68}, "mean_basin_volumes_Å3": {"Y": 15.7, "Ir": 22.8, "Ge": 23.2}}, "structure": {"cell": {"a": 3.997, "b": 4.118, "c": 16.462}, "sites": [["Y", "1a", 0, 0, 0], ["Y", "1b", 0, 0.5, 0.4916], ["Y", "1c", 0.5, 0, 0.2094], ["Y", "1d", 0.5, 0.5, 0.7045], ["Ir", "1a", 0, 0, 0.7854], ["Ge", "1a", 0, 0, 0.3528], ["Ge", "1a", 0, 0, 0.6391], ["Ge", "1b", 0, 0.5, 0.1554], ["Ge", "1b", 0, 0.5, 0.8678], ["Ge", "1c", 0.5, 0, 0.5441], ["Ge", "1c", 0.5, 0, 0.869], ["Ge", "1d", 0.5, 0.5, 0.058], ["Ge", "1d", 0.5, 0.5, 0.3481]], "relaxed_in": "r²SCAN", "starting_structure": "a calculated one from the Alexandria database"}, "ground_state": {"method": "r²SCAN", "program": "our DFT code", "energy_above_hull_meV_per_atom": 76, "magnetic_order": "none"}, "run_times": {"this_property": ["Our DFT code, r²SCAN single point with Bader charges (13 atoms, 324 k-points): 33 s on 16 vCPUs (Intel Xeon)."]}}